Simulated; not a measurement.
{"formula": "GeS2", "space_group": "P4_2/nmc", "property": "point defect", "of": {"defect": "Ge vacancy"}, "method": {"name": "r²SCAN+rVV10 supercell at one k-point, searched from several starting structures in PBEsol, corrected for its size, and set against HSE06's band edges", "program": "VASP 6.6.1, with our DFT code for the band edges and the permittivity, our DFT code for the search for higher spins, and pydefect 0.10.1 for the correction"}, "notes": ["Charges from +2 to −4 were calculated, in a supercell of 48 atoms whose images lie 9.8 Å apart. There, at one mean-value k-point, away from Γ, VASP relaxed 37 defect structures with PBEsol, and then, with r²SCAN+rVV10, the best at each charge that the defect held. A relaxation stops, often at its first step in the second functional, once it is predicted to gain under 4 meV more in the first or 8 meV in the second, and that gain is counted. One that runs out of steps may have up to 50 meV left. The size correction (after Kumagai and Oba) uses a static permittivity of 5.2 to 10.1 by axis.", "At a charge of −2 or above, the vacancy's holes can bond the anions around it in many ways. So further starting structures brought those anions together, or moved one towards the empty site. The most promising new structures, if any, were also relaxed in r²SCAN+rVV10, and count where it finds them clearly lower. A still lower one isn't ruled out.", "The remaining notes are on the crystal's structure and ground state.", "A real form can lie above another if it is made at high pressure or temperature. DFT can also misrank two forms, as r²SCAN puts rutile above anatase, and hcp Co above bcc.", "The gap in r²SCAN+rVV10 is typically 20 to 30% too narrow, by our tests."], "caution": "Some of these results are doubtful; see the notes after them.", "values": {"host_band_gap_eV": 2.26, "stable_charges": [1, 0, -1, -2], "further_charges_may_be_stable": true, "transition_levels": [{"charges": "+1/0", "above_valence_band_eV": 0.4, "below_conduction_band_eV": 1.86}, {"charges": "0/-1", "above_valence_band_eV": 1.41, "below_conduction_band_eV": 0.86}, {"charges": "-1/-2", "above_valence_band_eV": 1.55, "below_conduction_band_eV": 0.71}], "formation_energy_with_fermi_level_at_valence_band_top_eV": {"+1": 1.65, "0": 2.05, "-1": 3.45, "-2": 5.01, "-3": 7.8, "-4": null}, "formation_energy_with_fermi_level_in_mid_gap_eV": 2.05, "growth_for_these_energies": {"favours_the_defect": "most", "chemical_potentials_from_elements_at_0_K_eV": {"Ge": -1.12}, "in_equilibrium_with": ["elemental S"]}, "opposite_growth": {"chemical_potentials_from_elements_at_0_K_eV": {"Ge": 0.0}, "in_equilibrium_with": ["elemental Ge"], "adds_to_formation_energy_eV": 1.12}, "unpaired_electrons": {"+1": 1, "0": 0, "-1": 1, "-2": 0}, "capture_of_a_carrier": {"charge_before": -1, "captures": "hole", "zero_phonon_line_eV": 1.41, "relaxation_energy_eV": null, "mean_phonon_energy_meV": null, "huang_rhys_factor": null, "classical_barrier_to_nonradiative_capture_eV": null, "emission_peak_if_radiative_eV": null, "emission_width_at_300_K_eV": null}}, "structure": {"origin_choice": 2, "cell": {"a": 3.476, "c": 11.006}, "sites": [["Ge", "2a", 0.75, 0.25, 0.75], ["S", "4d", 0.25, 0.25, 0.1221]], "relaxed_in": "r²SCAN+rVV10", "starting_structure": "a calculated one from the Materials Project"}, "ground_state": {"method": "r²SCAN+rVV10", "program": "our DFT code", "energy_above_hull_meV_per_atom": 26, "magnetic_order": "none"}, "notes_on_the_results": {"notes": ["Aligned by the mean electrostatic potential, HSE06's valence-band top lies 0.46 eV below r²SCAN+rVV10's, and its conduction-band bottom 0.25 eV above r²SCAN+rVV10's, whose gap is 1.56 eV with the supercell's settings. Unless it is said below, a deep level stays put while those edges move, so its depth changes by that edge's shift.", "At a charge of −2, one S atom nearby moves 1.0 Å towards the site, and then has 1 S at 2.02 Å and 1 Ge at 2.33 Å, while one other S atom moves 0.8 Å towards the site. At a charge of −1, with one unpaired electron and 79% of the atoms' spin on two S, its 4 nearest S (at first 2.24 Å away) move by up to 0.3 Å outwards and 0.8 Å inwards, and two S have formed a bond of 2.02 Å. At a charge of 0, one S atom nearby moves 1.1 Å towards the site, and then has 1 S at 2.02 Å and 1 Ge at 2.30 Å, while 3 other S atoms move 0.6 to 0.9 Å, and 4 atoms have between them formed 2 S–S bonds of 2.02 to 2.07 Å. At a charge of +1, with one unpaired electron and 86% of the atoms' spin on two S, one S atom nearby moves 1.1 Å towards the site, and then has 1 S at 2.02 Å and 1 Ge at 2.30 Å, while 4 other S atoms move 0.6 to 0.9 Å, and 4 atoms have between them formed 2 S–S bonds of 2.02 to 2.06 Å.", "At a charge of +2 it or the atoms near it can rearrange, but the best such structure that was found seems to miss being stable by 0.20 eV (which isn't settled) where it comes nearest: one S atom nearby moves 1.5 Å towards the site, and then has 1 S at 2.03 Å, while one other S atom moves 1.4 Å towards the site, and 4 atoms have between them formed 3 S–S bonds of 2.03 to 2.48 Å.", "Where a closed shell's last filled and first empty orbitals lay close in energy and were at least partly localised, our DFT code relaxed it in r²SCAN+rVV10 both without spin and as a triplet. For the charge of +2, where they lay 0.07 eV apart, the triplet puts a hole into the valence band, and so isn't counted as a state of the defect; its total energy is 0.02 eV lower than the closed shell's. With the true, wider gap the defect might hold such a triplet, so the spin at +2 is unsure in r²SCAN+rVV10. No state with opposed spins and no net moment was sought.", "At a charge of −1 the defect can capture a hole from the valence-band top, which frees 1.41 eV. The energy that the atoms then give to phonons is uncertain, since before they move the captured carrier may lie partly in a band, so it isn't given, and nor is what follows from it. Any error in HSE06's gap passes into these energies.", "This method gives each carrier all of its band edge's move from r²SCAN to HSE06, or none of it, though a carrier may really take a part. Carriers that several atoms near the defect share are given none, which may leave the calculated state too low at a charge of +2, +1 and −1. So the energy at a charge of +2 turns on that, and isn't settled.", "These numbers aren't settled, and are only for information. With the Fermi level at the valence-band top, the formation energy came out at 1.85 eV at a charge of +2.", "The size correction reaches 2.3 eV, so the energy at a charge of −3 and −4 is less sure. The level (+1/0) lies inside r²SCAN's own valence band, and would leave the gap if it moved with that edge to HSE06's. The charge −1 is stable by only 0.07 eV, which is within this method's error, so it may not be stable at all. Only the nearest neighbours are listed, so longer bonds may be left out.", "At one or more charges, the potentials at the distant atoms, on which the correction for the supercell's size is aligned, disagree among themselves. So that correction is unusually uncertain there, and the values that it's likeliest to spoil aren't given.", "The remaining notes are on the crystal's structure and ground state.", "The crystal lies 26 meV per atom above another structure of this formula, a measured one (COD 1528803) in space group I-42d, whose strongest bonds, judged by their lengths, form a three-dimensional network."], "on_the_method": {"known_error": "This sort of defect wasn't checked systematically, but donors' levels deeper than 0.1 eV were 0.4 eV from measured ones on average, and anion vacancies' 0.6 eV; formation energies were 0.5 eV off for Schottky and Frenkel pairs, nearly all in halides, and a like calculation of neutral oxygen vacancies was 0.8 eV off."}}, "run_times": {"this_property": ["Our DFT code, r²SCAN single point, 2 runs (6 atoms): 6 s (64 k-points) and 7 s (288 k-points) on 4 vCPUs (AMD EPYC).", "Our DFT code, r²SCAN single point with band energies, 2 runs (6 atoms, 64 k-points): 7 s (bands at 21 k-points) and 8 s (bands at 67 k-points) on 4 vCPUs (AMD EPYC).", "Our DFT code, HSE06 single point with band energies (6 atoms, 98 k-points, bands at 4 k-points): 30 s on 16 vCPUs (AMD EPYC).", "Our DFT code, r²SCAN single point with band energies (6 atoms, 144 k-points, bands at 4 k-points): 6 s on 4 vCPUs (AMD EPYC).", "Our DFT code, r²SCAN DFPT Γ-point phonons, permittivity and Born charges with their ground state (6 atoms, 128 k-points, 432-point k-mesh for the density and further k-points of its own for the field's response): 29 s on 16 vCPUs (AMD EPYC).", "pydefect, finite-size charge corrections, 38 runs: 2 to 3 s each on 4 vCPUs, summing to 85 s.", "Our DFT code, r²SCAN+rVV10 relaxation of a supercell's atoms, to compare its spins, 2 runs (47 atoms, 1 k-point): 71 s (8 steps) and 1.9 min (spin-polarised, 7 steps) on 4 vCPUs (Intel Xeon).", "Its runs, timed or not, include those on the perfect crystal, and any on an element, but not those behind its hull of competing phases."]}}